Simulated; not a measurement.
{"formula": "NaLi(NO3)2", "space_group": "C2/c", "property": "spin–orbit splittings at the band edges", "method": {"name": "r²SCAN with spin–orbit coupling", "program": "dft", "known_error": "In our tests on 11 semiconductors with no atom heavier than tellurium, r²SCAN's split-off energies were typically 5% under the measured ones (in Carrier and Wei, arXiv:cond-mat/0403409), while its gaps are usually too narrow, and its spin splittings have had only one test against measurement (Sakano et al., arXiv:1205.3005)."}, "notes": ["The bands, and so the gap, were made self-consistent with spin–orbit coupling, with no atom moved.", "The crystal has an inversion, which with time reversal keeps every level twofold, so no band's spins are split.", "Coordinates of k are in the reciprocal axes of the conventional cell.", "The remaining notes are on the crystal's structure and ground state.", "The gap in r²SCAN is typically 20 to 30% too narrow, by our tests."], "values": {"r²SCAN_gap_without_the_coupling_eV": 3.52, "r²SCAN_gap_with_the_coupling_eV": 3.52, "valence_top_at": "near k = (0.71, 0.04, −0.44)", "conduction_bottom_at": "near k = (0, 0.99, 0)", "valence_spin_splitting_meV": 0, "valence_spin_splitting_coefficient_α_eV_Å": 0, "conduction_spin_splitting_meV": 0, "conduction_spin_splitting_coefficient_α_eV_Å": 0}, "structure": {"cell": {"a": 8.09, "b": 9.611, "c": 5.961, "beta": 105.04}, "sites": [["Na", "4e", 0, 0.1261, 0.25], ["Li", "4e", 0, 0.5959, 0.25], ["N", "8f", 0.2507, 0.3566, 0.243], ["O", "8f", 0.1175, 0.4119, 0.118], ["O", "8f", 0.1357, 0.0696, 0.6335], ["O", "8f", 0.2333, 0.2732, 0.7543]], "relaxed_in": "r²SCAN", "starting_structure": "a calculated one from the Alexandria database"}, "ground_state": {"method": "r²SCAN", "program": "dft", "energy_above_hull_meV_per_atom": 30, "magnetic_order": "none"}, "notes_on_the_results": {"notes": ["Without the coupling, neither edge is a threefold level that lies clear of the other bands, so no split-off energy is given."]}, "run_times": {"this_property": ["r²SCAN+SOC single point with band energies (20 atoms, 40 k-points, with a search for the band edges over many further k-points): 12 s on 16 vCPUs (Intel Xeon)."]}}